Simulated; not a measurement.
{"material": "amorphous SiO₂/largely crystalline HfO₂ with an oxide layer of 50% Tm and 50% Y", "family": "dipole layers between amorphous silica and largely crystalline hafnia", "design": {"dopant": "Y", "codopant": "Tm", "share": 50}, "added_cations_1e14_per_cm2": {"Tm": 3.63, "Y": 3.63}, "method": "Learned potentials made this structure. NEP89 quenched the two films, and PET-MAD relaxed them, and then, with every mass set to 25 u, melted the middle of the stack at 5000 K, held it at 3200 K for 4.5 ps, cooled it to 1400 K in 9 ps and then to 100 K, and relaxed it. r²SCAN in our DFT code at 500 eV (PAW, Γ point, dipole correction) then relaxed it for up to 12 steps, towards 0.12 eV/Å. Atoms tagged 0 stayed where the potentials put them, and those tagged 2 moved as one body. The undoped stacks' and crystalline oxides' values were calculated beforehand in our DFT code, with the same PAW files. A threshold shift is the vacuum step of a blank, which is the same stack with a layer of HfO₂, less this stack's. The learned potential is poor for open 4f shells, so it melted Lu in place of Tm, and only the DFT relaxation tells the two apart. There Tm is trivalent, with its 4f electrons held in the core, so their levels are left out of the gap.", "check_against_measurements": "This method missed its check: for six elements, differences between mean shifts were 0.32 V off, where 0.25 was allowed and predicting no change gives 0.44. That supports a large change's direction, and not its size. The other quantities are unchecked. No measured shift was compared for Tm. Measured with Y alone, in other stacks: −0.14 V for 0.1 nm of its oxide, and −0.22 V for 0.7 nm (Zheng et al., IEEE Transactions on Electron Devices, 2022).", "limits": "There is no silicon channel, gate metal or fixed charge, and the layer was put at the interface by hand. The potentials have no explicit long-range electrostatics. PET-MAD's energies favour large dipoles more than r²SCAN's do, so it probably exaggerates differences between layers. The slab's free faces can set its gap. The melt's height is fixed by an assumed volume for each oxide, which the added thickness mostly repeats.", "note": "This is one small glass. Its step scatters from glass to glass by 0.6 to 1.2 V, depending on the layer, so only the mean of many is a prediction. A state's shares are as our DFT code divides it among the atoms, and another division would give other shares.", "caution": "Some of these results are doubtful; see the notes after them.", "zero_of_the_shifts": "The blank only adds HfO₂ to HfO₂, which should shift nothing, yet its vacuum step lies 0.26 ± 0.05 V from that of the stack with no layer, for an unknown cause. So the zero of these shifts is unsure by about that much, and those from the blank were mostly more negative than the measured ones.", "threshold_shift_of_all_cells_V": {"mean": -0.305, "standard_error": 0.077, "cells": 127, "mean_from_the_stack_with_no_layer": -0.043}, "r2SCAN": {"vacuum_step_hafnia_less_silica_eV": -1.093, "slab_gap_eV": 4.38, "highest_filled_state_shares": {"Si": 0.0, "O": 0.95, "Hf": 0.05, "Y": 0.0, "Tm": 0.0}, "lowest_empty_state_shares": {"Si": 0.02, "O": 0.49, "Hf": 0.44, "Y": 0.04, "Tm": 0.01}, "threshold_shift_V": 0.242, "largest_force_left_eV_per_angstrom": 0.119, "dopants": {"Tm": {"effective_coordination_number": 4.97, "oxygen_bond_angstrom": 2.187, "share_of_its_oxygens_on_Si": 0.67, "share_of_its_oxygens_on_Hf": 0.33}, "Y": {"effective_coordination_number": 5.14, "oxygen_bond_angstrom": 2.244, "share_of_its_oxygens_on_Si": 0.44, "share_of_its_oxygens_on_Hf": 0.5}}, "Si_O_Si_bridges": 41, "oxygens_on_one_Si": 15, "O_O_bonds": 0}, "structure_from_the_learned_potentials": {"cell_angstrom": [10.5, 10.5, 29.0], "elements": "Si O Si O O O O O O Si O O O O Si Si O Si O Si O O O O Si O Si Si O O Si O O Si Si Si O O O Si O Si O O O Si Si Si Si O O O O O O O O O O O Si Si O O Si O O Si O O O O O O O Hf Hf O O Hf O O O Hf O O Hf O Hf O O Hf O Hf O O Hf Hf O O Hf O O Hf O O O O Hf Hf Hf O O O O O Hf O Hf O O O O O O O O Hf Hf O O O Hf Hf Hf O O O O O O Hf Hf O O O O O O Y Y Tm O Tm Tm O O O Tm O O Y Y O", "tags": "00010100001101010001111001111001111101100101001000011001000111011110001111212111112121212121211111221211212122221112212222211211122122121222122211111111111111111111", "positions_angstrom": [[9.522, 5.212, 6.312], [1.116, 10.161, 7.522], [8.882, 2.516, 6.305], [2.39, 9.344, 11.47], [2.77, 6.05, 5.479], [0.059, 3.516, 12.883], [8.828, 3.955, 5.528], [6.67, 3.954, 8.878], [2.35, 8.626, 5.597], [1.227, 9.735, 5.932], [0.135, 5.426, 11.607], [7.618, 7.837, 12.187], [7.623, 1.512, 6.038], [5.866, 4.674, 14.216], [9.323, 7.994, 6.251], [3.36, 4.59, 9.04], [2.025, 3.406, 5.217], [4.542, 7.228, 8.762], [2.175, 1.933, 7.267], [3.45, 9.743, 10.386], [8.36, 0.923, 10.425], [0.193, 1.172, 9.155], [7.436, 0.411, 12.82], [5.944, 7.46, 7.944], [6.15, 8.318, 6.564], [4.718, 0.098, 11.127], [7.783, 6.471, 11.395], [9.895, 7.754, 9.388], [2.895, 0.298, 9.274], [8.635, 5.38, 7.679], [1.447, 2.0, 5.81], [4.35, 8.445, 9.864], [5.742, 2.442, 10.78], [4.981, 8.213, 15.154], [9.476, 4.152, 11.756], [8.617, 1.194, 12.045], [1.71, 0.561, 5.089], [4.108, 3.174, 9.165], [6.126, 7.111, 15.332], [3.375, 7.465, 6.047], [9.518, 6.581, 5.469], [4.507, 1.696, 11.628], [7.717, 8.217, 6.144], [4.414, 5.77, 9.364], [3.365, 7.484, 7.673], [2.111, 4.739, 6.193], [1.406, 6.077, 10.892], [8.258, 4.146, 8.654], [6.875, 0.624, 7.204], [3.033, 4.495, 7.488], [9.944, 7.774, 7.757], [3.486, 7.583, 15.299], [10.096, 0.799, 12.459], [5.924, 9.937, 6.656], [8.842, 2.826, 7.903], [9.707, 9.304, 9.789], [4.935, 7.755, 5.592], [0.576, 4.932, 6.691], [10.242, 9.147, 5.563], [0.864, 7.233, 9.892], [9.264, 0.264, 9.261], [5.655, 2.754, 9.17], [5.98, 1.523, 8.196], [8.716, 6.86, 10.075], [6.327, 5.482, 15.52], [9.044, 4.109, 10.101], [6.412, 5.688, 11.111], [1.67, 0.915, 8.42], [10.326, 1.927, 5.933], [8.086, 10.448, 8.049], [2.121, 4.882, 10.017], [5.044, 5.022, 16.537], [3.0, 0.957, 18.318], [2.245, 6.523, 12.229], [1.428, 4.701, 23.906], [8.465, 10.33, 18.705], [8.433, 6.146, 22.376], [5.118, 9.547, 16.059], [6.885, 1.209, 18.217], [10.189, 7.759, 19.756], [3.135, 6.441, 18.246], [10.099, 9.174, 18.214], [6.676, 2.31, 21.9], [10.127, 2.618, 19.701], [1.421, 2.257, 23.843], [8.464, 8.959, 20.185], [3.176, 3.553, 23.482], [7.741, 5.141, 16.165], [6.678, 3.56, 23.487], [10.33, 3.966, 18.134], [4.931, 9.951, 23.903], [3.185, 2.37, 19.732], [10.175, 7.553, 21.885], [1.456, 5.018, 18.558], [8.457, 1.176, 20.288], [1.868, 5.262, 16.252], [3.101, 7.837, 19.776], [3.5, 3.767, 15.985], [6.681, 10.28, 22.089], [8.434, 9.958, 23.9], [6.704, 2.383, 19.817], [3.181, 5.024, 22.091], [2.465, 0.081, 14.104], [1.806, 7.291, 16.504], [10.177, 10.279, 22.079], [4.813, 6.425, 20.286], [3.176, 2.303, 21.895], [1.394, 6.362, 20.214], [4.931, 0.894, 22.38], [10.181, 8.807, 23.469], [1.428, 0.891, 22.368], [10.17, 2.307, 21.889], [1.484, 3.614, 20.021], [10.166, 1.169, 18.302], [6.578, 6.246, 18.409], [8.429, 2.265, 23.852], [4.931, 6.142, 22.379], [5.096, 3.629, 19.625], [3.182, 8.805, 23.473], [6.691, 7.558, 21.894], [3.184, 7.551, 21.89], [3.183, 10.276, 22.082], [4.925, 4.703, 23.911], [4.347, 2.045, 16.218], [0.98, 7.424, 14.714], [1.43, 7.51, 23.838], [4.918, 1.172, 20.22], [1.291, 10.369, 18.652], [6.715, 7.797, 19.721], [8.44, 7.514, 23.851], [6.68, 5.03, 22.097], [4.813, 8.843, 19.6], [8.429, 0.898, 22.374], [1.43, 6.137, 22.372], [4.836, 5.298, 18.599], [4.924, 2.26, 23.856], [6.961, 9.087, 18.18], [4.936, 7.511, 23.849], [8.43, 4.708, 23.907], [10.18, 5.024, 22.086], [1.402, 1.158, 20.266], [6.686, 8.808, 23.479], [10.176, 3.554, 23.478], [1.432, 9.951, 23.893], [2.977, 2.055, 11.492], [1.419, 8.977, 20.133], [0.18, 6.63, 17.949], [8.585, 6.451, 20.048], [8.416, 5.276, 12.43], [5.053, 10.438, 18.089], [1.43, 1.737, 12.972], [2.42, 8.513, 13.4], [5.096, 2.017, 13.088], [8.605, 5.283, 18.076], [6.347, 9.365, 12.132], [8.231, 3.637, 19.485], [3.122, 3.8, 18.059], [8.328, 2.834, 12.161], [6.487, 3.989, 12.382], [2.404, 8.839, 17.758], [2.448, 3.478, 14.317], [1.144, 5.233, 13.829], [4.427, 0.661, 14.652], [4.888, 8.893, 13.628]]}, "structure_after_r2SCAN": {"cell_angstrom": [10.5, 10.5, 29.0], "elements": "Si O Si O O O O O O Si O O O O Si Si O Si O Si O O O O Si O Si Si O O Si O O Si Si Si O O O Si O Si O O O Si Si Si Si O O O O O O O O O O O Si Si O O Si O O Si O O O O O O O Hf Hf O O Hf O O O Hf O O Hf O Hf O O Hf O Hf O O Hf Hf O O Hf O O Hf O O O O Hf Hf Hf O O O O O Hf O Hf O O O O O O O O Hf Hf O O O Hf Hf Hf O O O O O O Hf Hf O O O O O O Y Y Tm O Tm Tm O O O Tm O O Y Y O", "tags": "00010100001101010001111001111001111101100101001000011001000111011110001111212111112121212121211111221211212122221112212222211211122122121222122211111111111111111111", "positions_angstrom": [[9.522, 5.212, 6.312], [1.116, 10.161, 7.522], [8.882, 2.516, 6.305], [2.374, 9.352, 11.408], [2.77, 6.05, 5.479], [0.022, 3.56, 12.883], [8.828, 3.955, 5.528], [6.67, 3.954, 8.878], [2.35, 8.626, 5.597], [1.227, 9.735, 5.932], [0.11, 5.455, 11.588], [7.662, 7.888, 12.182], [7.623, 1.512, 6.038], [5.742, 4.776, 14.161], [9.323, 7.994, 6.251], [3.345, 4.59, 9.04], [2.025, 3.406, 5.217], [4.542, 7.228, 8.762], [2.175, 1.933, 7.267], [3.459, 9.761, 10.357], [8.34, 0.921, 10.422], [0.195, 1.177, 9.155], [7.418, 0.442, 12.817], [5.944, 7.46, 7.944], [6.15, 8.318, 6.564], [4.684, 0.142, 11.125], [7.779, 6.521, 11.383], [9.901, 7.769, 9.381], [2.923, 0.313, 9.239], [8.635, 5.38, 7.679], [1.447, 2.0, 5.81], [4.382, 8.475, 9.844], [5.734, 2.458, 10.761], [4.928, 8.296, 15.105], [9.445, 4.18, 11.75], [8.594, 1.227, 12.039], [1.71, 0.561, 5.089], [4.108, 3.18, 9.148], [6.084, 7.202, 15.277], [3.375, 7.465, 6.047], [9.518, 6.581, 5.469], [4.482, 1.74, 11.604], [7.717, 8.217, 6.144], [4.388, 5.778, 9.371], [3.365, 7.484, 7.673], [2.111, 4.739, 6.193], [1.396, 6.082, 10.878], [8.258, 4.146, 8.654], [6.875, 0.624, 7.204], [3.033, 4.495, 7.488], [9.944, 7.774, 7.757], [3.436, 7.659, 15.25], [10.077, 0.842, 12.445], [5.924, 9.937, 6.656], [8.842, 2.826, 7.903], [9.714, 9.316, 9.793], [4.935, 7.755, 5.592], [0.576, 4.932, 6.691], [10.242, 9.147, 5.563], [0.868, 7.233, 9.866], [9.261, 0.271, 9.262], [5.65, 2.759, 9.155], [5.98, 1.523, 8.196], [8.714, 6.884, 10.061], [6.251, 5.571, 15.46], [9.041, 4.116, 10.094], [6.384, 5.786, 11.096], [1.67, 0.915, 8.42], [10.326, 1.927, 5.933], [8.086, 10.448, 8.049], [2.101, 4.87, 10.016], [4.986, 5.128, 16.491], [2.932, 1.064, 18.251], [2.235, 6.538, 12.209], [1.357, 4.834, 23.832], [8.394, 10.447, 18.63], [8.362, 6.279, 22.301], [5.058, 9.628, 16.014], [6.817, 1.327, 18.147], [10.122, 7.883, 19.684], [3.072, 6.542, 18.174], [10.025, 9.284, 18.145], [6.605, 2.444, 21.826], [10.062, 2.728, 19.628], [1.35, 2.391, 23.769], [8.394, 9.089, 20.117], [3.106, 3.687, 23.408], [7.663, 5.201, 16.088], [6.607, 3.694, 23.412], [10.271, 4.069, 18.068], [4.86, 10.085, 23.828], [3.121, 2.48, 19.657], [10.104, 7.686, 21.81], [1.395, 5.118, 18.495], [8.39, 1.298, 20.212], [1.818, 5.349, 16.18], [3.024, 7.951, 19.7], [3.462, 3.857, 15.93], [6.61, 10.414, 22.015], [8.363, 10.091, 23.826], [6.641, 2.506, 19.743], [3.11, 5.158, 22.016], [2.444, 0.145, 14.056], [1.734, 7.38, 16.444], [10.107, 10.413, 22.004], [4.738, 6.549, 20.214], [3.105, 2.436, 21.82], [1.329, 6.489, 20.137], [4.86, 1.028, 22.306], [10.11, 8.94, 23.394], [1.358, 1.025, 22.293], [10.099, 2.44, 21.814], [1.424, 3.737, 19.962], [10.099, 1.289, 18.224], [6.512, 6.362, 18.346], [8.358, 2.398, 23.778], [4.86, 6.276, 22.305], [5.033, 3.747, 19.554], [3.111, 8.939, 23.398], [6.62, 7.692, 21.819], [3.114, 7.685, 21.816], [3.112, 10.41, 22.008], [4.854, 4.837, 23.836], [4.312, 2.147, 16.169], [0.928, 7.506, 14.648], [1.36, 7.643, 23.764], [4.853, 1.29, 20.141], [1.22, 10.484, 18.576], [6.646, 7.915, 19.65], [8.37, 7.648, 23.776], [6.609, 5.164, 22.022], [4.736, 8.956, 19.527], [8.358, 1.032, 22.3], [1.359, 6.271, 22.297], [4.777, 5.418, 18.541], [4.853, 2.394, 23.782], [6.893, 9.198, 18.113], [4.865, 7.644, 23.774], [8.359, 4.842, 23.833], [10.109, 5.158, 22.012], [1.323, 1.282, 20.183], [6.615, 8.941, 23.404], [10.105, 3.688, 23.404], [1.361, 10.085, 23.819], [2.957, 2.112, 11.464], [1.35, 9.108, 20.067], [0.105, 6.734, 17.876], [8.52, 6.576, 19.968], [8.382, 5.305, 12.402], [4.994, 10.553, 18.037], [1.405, 1.793, 12.954], [2.395, 8.563, 13.356], [5.072, 2.092, 13.055], [8.545, 5.401, 18.007], [6.346, 9.394, 12.074], [8.162, 3.757, 19.409], [3.057, 3.894, 17.994], [8.297, 2.862, 12.148], [6.445, 4.05, 12.353], [2.317, 8.936, 17.689], [2.407, 3.532, 14.272], [1.103, 5.283, 13.807], [4.399, 0.747, 14.617], [4.84, 8.964, 13.579]]}, "notes_on_the_results": {"known_limit": "Where our DFT code holds a lanthanide's 4f shell in the core, it uses pslibrary's PAW files with an added f projector. That projector was set by agreement with VASP, so a repeat in VASP isn't wholly independent. "}, "run_times": ["melt and quench of 2 cells with the learned potential PET-MAD, 64 runs (164 atoms): 2,358 to 5,002 s each on 4 vCPUs (AMD EPYC, Intel Xeon).", "r²SCAN relaxation in our DFT code, 128 runs (164 atoms): 153 to 1,364 s each on 16 vCPUs (AMD EPYC, Intel Xeon).", "HSE06 single point in our DFT code, 4 runs (164 atoms): 832 to 1,126 s each on 16 vCPUs (AMD EPYC, Intel Xeon)."]}